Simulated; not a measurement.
{"formula": "IrAs3", "space_group": "Im-3", "property": "the bulk modulus, at the volume where the RPA's energy is least", "method": {"name": "the RPA on the bulk modulus, starting from the crystal as relaxed in r²SCAN", "program": "VASP 6.6.1; our DFT code", "by_quantity": ["bulk modulus: RPA"], "in_general": "Exact exchange plus correlation in the random-phase approximation (RPA), on r²SCAN's orbitals (usually PBEsol's with Na), at five volumes, without vibrations. The ground state's method gives the curve's shape. Against measurements listed by Goldzak et al. (2022) and Levämäki et al. (2014), it missed on average by 2% for seven simple insulators, 4% for ten nonmagnetic transition metals and 7% for five soft metals. r²SCAN missed by 3, 8 and 6%. VASP gives the exchange and correlation energies, or our DFT code for a soft metal, and the other repeats them only in a separate check. Our own scripts choose the cells, combine and extrapolate the runs, and fit the curve.", "caveats": ["The error is judged from the energies' scatter and their changes with the settings, and from the error of the volume, on which a modulus depends steeply. It leaves out the RPA's own error."]}, "notes": ["The exact exchange has a correction for the frozen outer core of As, from separate runs with and without those shells in the valence.", "The error is judged from the energies' scatter and their changes with the settings, and from the error of the volume, on which a modulus depends steeply. It leaves out the RPA's own error. The calculations went as far as 16 k-points, with reduced cutoffs on the finest mesh."], "caution": "Some of these results are doubtful; see the notes after them.", "structure": {"cell": {"a": 8.514}, "sites": [["Ir", "8c", 0.25, 0.25, 0.25], ["As", "24g", 0, 0.1451, 0.3479]], "relaxed_in": "r²SCAN", "starting_structure": "a measured one from the Crystallography Open Database"}, "values": {"bulk_modulus_by_the_RPA_in_GPa": 143}, "notes_on_the_results": {"notes": ["VASP calculated the energy by the RPA, with exact exchange, on r²SCAN's orbitals, at 15.79, 16.60, 17.45, 18.35 and 19.29 Å³ per atom. At each volume, r²SCAN relaxed the atoms.", "Bulk modulus by the RPA: 143 ± 15 GPa, at zero pressure and without vibrations. That is at 19.40 Å³ per atom, where its energy is least.", "From the same cells r²SCAN gives 143 GPa, at its own 19.29 Å³ per atom.", "At those volumes the RPA's energy lies 441, 244, 104, 27 and 0 meV per atom above the lowest of them, and r²SCAN's figures are 416, 223, 95, 23 and 0.", "r²SCAN's curve is scaled and tilted to fit the RPA's energies, which scatter about it by 2.7 meV per atom. The symmetry is kept, so nothing here tests whether the crystal is stable.", "The correlation of the outer core of arsenic is left out. In our earlier tests, on PBE's orbitals, that left the volume too large by 0.7% in AlP, 1.1% in AlN and 2.5% in AlAs, and the error allows for it."], "on_the_method": {"caveats": ["The correlation of the outer core of arsenic is left out. In our earlier tests, on PBE's orbitals, that left the volume too large by 0.7% in AlP, 1.1% in AlN and 2.5% in AlAs, and the error allows for it."], "uncertainty_of_the_calculation": {"bulk modulus": "15 GPa"}}}, "run_times": {"this_calculation": ["Our DFT code, r²SCAN relaxation in a fixed cell, 8 runs (16 atoms, 5×5×5 k-mesh): from 5 s (1 step) to 11 s (3 steps) on 16 vCPUs, summing to 57 s."]}}